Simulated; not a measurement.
{"formula": "Ti2V2Mo", "space_group": "C2/m", "property": "plasma frequency and Fermi velocity", "method": {"name": "r²SCAN", "program": "The DFT code and BoltzTraP2 26.3.1", "known_error": "In our tests on 28 metals, its plasma frequencies missed the measured ones by 13% in the median and were mostly too high, most of all in the magnets Fe and FeSn, at 1.7 and 2.6 times the measured."}, "notes": ["BoltzTraP2 interpolated the bands from 1000 irreducible k-points. The sums over the Fermi surface are at 300 K, without spin–orbit coupling. The plasma frequency is Drude's, unscreened. All electrons are taken to have one mean free path λ, which isn't calculated. Correlations that make electrons heavier are left out.", "These are the figures of the magnetic order that is given, and can change much with that order."], "caution": "The crystal's structure or ground state is in some doubt; see the notes after the results.", "values": {"plasma_frequency_eV": 3.65, "rms_fermi_velocity_1e5_m_per_s": 2.51, "resistivity_times_mean_free_path_1e-16_ohm_m2": 9.94, "lowest_plasma_frequency_eV": 2.76, "highest_plasma_frequency_eV": 4.72, "resistivity_times_mean_free_path_along_best_axis_1e-16_ohm_m2": 6.12, "resistivity_times_mean_free_path_along_worst_axis_1e-16_ohm_m2": 16.4}, "structure": {"cell": {"a": 9.842, "b": 3.11, "c": 6.919, "beta": 133.86}, "sites": [["Ti", "4i", 0.4115, 0, 0.6055], ["V", "4i", 0.2275, 0, 0.83], ["Mo", "2a", 0, 0, 0]], "relaxed_in": "r²SCAN", "starting_structure": "a calculated one from the Alexandria database"}, "ground_state": {"method": "r²SCAN", "program": "dft", "energy_above_hull_meV_per_atom": 42, "magnetic_order": "antiferromagnetic", "kind_of_order_is_decided_in_this_method": false}, "notes_on_the_results": {"notes": ["The plasma frequency is 4.72 eV along b, 3.16 at 14° from a and 2.76 at 14° from the normal to the ab plane, with a root mean square of 3.65. On their own k-mesh, these sums have 1.24 states per eV and atom at the Fermi level.", "The resistivity times λ is 6.12 × 10⁻¹⁶ Ω m² along b, 12.9 at 18° from a and 16.4 at 18° from the normal to the ab plane, with a harmonic mean of 9.94.", "The remaining notes are on the crystal's structure and ground state.", "The magnetic order is undecided, since the lowest states are too close to rank with confidence. DFT often gives a metal weak moments that the real one lacks, so this one's may not be real."]}, "run_times": {"this_property": ["r²SCAN single point with band energies, 6 runs (10 atoms, 648 k-points, spin-polarised): from 37 s (bands at 366 k-points) to 47 s (bands at 500 k-points) on 16 vCPUs (AMD EPYC), summing to 4.1 min.", "BoltzTraP2, band interpolation and Boltzmann transport, 3 runs (10 atoms, 24 bands): from 8 s (143 irreducible k-points) to 13 s (1,000 irreducible k-points) on 4 vCPUs (AMD EPYC), summing to 29 s.", "Together these used 68 vCPU-minutes."]}}